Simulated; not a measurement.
{"formula": "Sr2Pd5Cu2Bi", "space_group": "P4/mbm", "property": "Bader charges", "method": {"name": "r²SCAN, with Bader's analysis of the density", "program": "our DFT code", "known_error": "In our tests on over 100 crystals, our DFT code's and VASP's mean charges of an element differed by 0.01 e in the median, and by about 0.3 e at most, in perchlorates, where our DFT code's match a calculation with all the electrons."}, "notes": ["A Bader charge is not an oxidation state: in a salt it's usually smaller, and in an alloy it also counts how the atoms share the space.", "Our own script averages the atoms' charges, and gives any maximum of the density on a bond between two like atoms of a non-metal or metalloid to those atoms.", "Electrons between the atoms, as in an electride, count as an atom's unless the density has a maximum there.", "The values leave out spin–orbit coupling."], "values": {"mean_charges_e": {"Sr": 1.36, "Pd": -0.54, "Cu": -0.03, "Bi": 0.06}, "mean_basin_volumes_Å3": {"Sr": 16.9, "Pd": 20.6, "Cu": 13.2, "Bi": 25.2}}, "structure": {"cell": {"a": 9.877, "c": 3.857}, "sites": [["Sr", "4g", 0.176, 0.676, 0], ["Pd", "2c", 0, 0.5, 0.5], ["Pd", "8j", 0.0658, 0.217, 0.5], ["Cu", "4g", 0.379, 0.879, 0], ["Bi", "2a", 0, 0, 0]], "relaxed_in": "r²SCAN", "starting_structure": "a calculated one from the Alexandria database"}, "ground_state": {"method": "r²SCAN", "program": "our DFT code", "energy_above_hull_meV_per_atom": 18, "magnetic_order": "none"}, "run_times": {"this_property": ["Our DFT code, r²SCAN single point with Bader charges (20 atoms, 252 k-points): 33 s on 16 vCPUs (Intel Xeon)."]}}